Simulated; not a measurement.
{"formula": "Ca4GeP4", "space_group": "P4_2/nmc", "property": "self-trapping of a carrier as a small polaron", "of": {"carrier": "electron"}, "method": {"name": "r²SCAN supercell at one k-point, searched from several distortions in PBEsol, with the carrier's self-interaction avoided by taking its energy from an orbital of the distorted, neutral cell and its forces from a run with a twentieth of it", "program": "VASP 6.6.1, with our DFT code for the permittivities", "known_error": "In 34 cases in oxides and halides, of which only three were free holes, it agreed with measurement on whether a carrier traps itself."}, "notes": ["A starting distortion around a single atom was calculated for Ca and Ge, and for no other element."], "caution": "The crystal's structure or ground state is in some doubt; see the notes after the results.", "values": {"trapping_energy_eV": 0.0}, "structure": {"origin_choice": 2, "cell": {"a": 8.295, "c": 6.191}, "sites": [["Ca", "8g", 0.25, 0.0184, 0.5696], ["Ge", "2a", 0.75, 0.25, 0.75], ["P", "8g", 0.25, 0.517, 0.0369]], "relaxed_in": "r²SCAN", "starting_structure": "a calculated one from the Alexandria database"}, "ground_state": {"method": "r²SCAN", "program": "our DFT code", "energy_above_hull_meV_per_atom": 26, "magnetic_order": "none"}, "notes_on_the_results": {"notes": ["The supercell has 54 atoms, and its images lie 10.4 Å apart. In that cell, at one mean-value k-point, away from Γ, VASP relaxed three starting distortions with PBEsol, in which none bound the electron, and then the likeliest of them with r²SCAN. In r²SCAN, at that k-point, the undistorted cell's lowest empty orbital is 47% on Ca, 27% on Ge and 26% on P, counting only what lies within spheres about the atoms, which would miss much of it if it is s-like.", "No self-trapped electron was found. From the likeliest starting structure it spread too far to count as localised in both functionals, even when the forces that it exerts on the atoms were artificially increased. So the trapping energy is given as 0. A large polaron, wider than the cell, isn't ruled out.", "The remaining notes are on the crystal's structure and ground state.", "The crystal lies 26 meV per atom above another structure of this formula, one built by analogy with a form of Ca₄SiP₄, in space group P-43n.", "In r²SCAN, a gap as narrow as this crystal's is often half the real one, or less."]}, "run_times": {"this_property": ["Our DFT code, r²SCAN single point (18 atoms, 24 k-points): 12 s on 4 vCPUs (AMD EPYC).", "Our DFT code, r²SCAN DFPT permittivity and Born charges with their ground state (18 atoms, 36 k-points): 2.4 min on 16 vCPUs (AMD EPYC).", "Our DFT code, r²SCAN DFPT Γ-point phonons with their ground state (18 atoms, 36 k-points): 11 min on 16 vCPUs (AMD EPYC)."]}}